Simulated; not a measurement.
{"formula": "CaLaMg2Sn2", "space_group": "P-3m1", "property": "Bader charges", "method": {"name": "r²SCAN, with Bader's analysis of the density", "program": "our DFT code", "known_error": "In our tests on over 100 crystals, our DFT code's and VASP's mean charges of an element differed by 0.01 e in the median, and by about 0.3 e at most, in perchlorates, where our DFT code's match a calculation with all the electrons."}, "notes": ["A Bader charge is not an oxidation state: in a salt it's usually smaller, and in an alloy it also counts how the atoms share the space.", "Our own script averages the atoms' charges, and gives any maximum of the density on a bond between two like atoms of a non-metal or metalloid to those atoms.", "Electrons between the atoms, as in an electride, count as an atom's unless the density has a maximum there.", "The values leave out spin–orbit coupling."], "values": {"mean_charges_e": {"Ca": 1.27, "La": 1.28, "Mg": 1.36, "Sn": -2.63}, "mean_basin_volumes_Å3": {"Ca": 15.2, "La": 27.1, "Mg": 9.1, "Sn": 50.8}}, "structure": {"cell": {"a": 4.952, "c": 7.632}, "sites": [["Ca", "1a", 0, 0, 0], ["La", "1b", 0, 0, 0.5], ["Mg", "2d", "1/3", "2/3", 0.2103], ["Sn", "2d", "1/3", "2/3", 0.7594]], "relaxed_in": "r²SCAN", "starting_structure": "a calculated one from the Alexandria database"}, "ground_state": {"method": "r²SCAN", "program": "our DFT code", "energy_above_hull_meV_per_atom": 43, "magnetic_order": "none"}, "run_times": {"this_property": ["Our DFT code, r²SCAN single point with Bader charges (6 atoms, 700 k-points): 15 s on 4 vCPUs (AMD EPYC)."]}}